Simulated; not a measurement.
{"formula": "K2TlAlF6", "space_group": "R-3", "property": "electric field gradients and quadrupole couplings", "method": {"name": "r²SCAN", "program": "dft", "known_error": "In our tests on 74 crystals, 83 quadrupole couplings of various elements lay typically 10% from the measured ones, and within 25% four times in five, though small ones can be far off."}, "notes": ["The gradients are for atoms at rest. Vzz is the tensor's principal value of largest size. A coupling is the size of eQVzz/h, for the isotope's tabulated quadrupole moment Q (Stone, IAEA, INDC(NDS)-0833, 2021).", "Spin–orbit coupling is left out, which can move the gradients at and beside Tl. In our tests it moved some heavy elements' by next to nothing, and Bi's in Bi₂Se₃ by over half.", "We haven't compared a gradient at Tl with measurement, so the known error doesn't cover it.", "The remaining notes are on the crystal's structure and ground state.", "Without spin–orbit coupling, the gap in r²SCAN of a halide of Tl or Pb is typically about 10% too narrow.", "With spin–orbit coupling a gap in r²SCAN is usually too narrow, so it needn't be nearer the real one than the gap without."], "values": {"sites": {"K": {"Vzz_1e21_V_per_m2": 1.09, "asymmetry": 0.0, "isotope": "39K", "quadrupole_coupling_size_MHz": 1.59, "highest_NQR_line_MHz": 0.794}, "Tl": {"Vzz_1e21_V_per_m2": 5.67, "asymmetry": 0.0}, "Al": {"Vzz_1e21_V_per_m2": 0.0}, "F": {"Vzz_1e21_V_per_m2": 6.22, "asymmetry": 0.07}}}, "structure": {"cell": {"a": 6.302, "c": 14.362}, "sites": [["K", "6c", 0, 0, 0.2615], ["Tl", "3a", 0, 0, 0], ["Al", "3b", 0, 0, 0.5], ["F", "18f", 0.0345, 0.2508, 0.5733]], "relaxed_in": "r²SCAN", "starting_structure": "a calculated one from the Alexandria database"}, "ground_state": {"method": "r²SCAN", "program": "dft", "energy_above_hull_meV_per_atom": 29, "magnetic_order": "none"}, "notes_on_the_results": {"notes": ["At Al, Vzz is under 0.005 in size, and is counted as zero."]}, "run_times": {"this_property": ["r²SCAN single point with electric field gradients (10 atoms, 6×6×6 k-mesh): 10 s on 4 vCPUs (Intel Xeon)."]}}